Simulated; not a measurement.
{"formula": "Pd7Pt2Bi2", "space_group": "Imm2", "property": "orbital make-up of the electronic states", "method": {"name": "r²SCAN, with Löwdin's projections of the states", "program": "our DFT code", "known_error": "In our tests on 61 crystals, our DFT code and VASP agreed within 0.05 eV on a centre and 1 point on a share nine times in ten, but another choice of orbitals often changes a share by 10 to 60% of itself, and typically moves a centre by 0.1 eV, or by 0.3 for an early metal's d and 0.7 for a metal's p."}, "notes": ["Our DFT code projects the states on free atoms' orbitals, made orthogonal by Löwdin's method, and our own script averages over energy, so counts and shares are approximate.", "A shell's centre is the mean energy of the middle 80% of its filled states, over all its element's atoms, and its marks are the means around their 10% and 90% points. Its count includes its share of the bonds, so a formally empty shell has one too.", "Energies are from the Fermi level, and states are counted down to −12 eV, or −17 for Bi 6s and Bi 6p. A shell may have gaps between its marks, so its centre is a mean and needn't be a level. Weight in a distant band can pull a mark far out, and the centre too.", "Densities of states are of both spins, and are converged to about 5%, except beside narrow peaks and in dips. Those at the Fermi level are averaged over about 0.1 eV, so beside a steep edge they take in its tail.", "The rest of the states lies in shells that aren't named, such as most elements' outer s, or in no orbital, as between the atoms. Most metals' empty p shells aren't projected on, so their neighbours' counts and shares take in part of that weight.", "These states are calculated without spin–orbit coupling, which would split Bi 6p and Pt 5d."], "structure": {"cell": {"a": 4.084, "b": 11.652, "c": 8.004}, "sites": [["Pd", "2a", 0, 0, 0], ["Pd", "4d", 0, 0.1677, 0.2434], ["Pd", "4d", 0, 0.3391, 0.4931], ["Pd", "4d", 0, 0.3404, 0.9952], ["Pt", "2a", 0, 0, 0.4842], ["Pt", "2b", 0, 0.5, 0.7433], ["Bi", "4d", 0, 0.16, 0.7439]], "relaxed_in": "r²SCAN", "starting_structure": "a calculated one from the Alexandria database"}, "values": {"filled_shells": {"Pd 4d": {"electrons_per_atom": 9.3, "centre_eV": -2.66, "lower_mark_eV": -4.7, "upper_mark_eV": -0.8}, "Pt 5d": {"electrons_per_atom": 9.0, "centre_eV": -2.84, "lower_mark_eV": -5.1, "upper_mark_eV": -0.5}, "Bi 6s": {"electrons_per_atom": 1.7, "centre_eV": -11.41, "lower_mark_eV": -12.3, "upper_mark_eV": -4.0}, "Bi 6p": {"electrons_per_atom": 3.0, "centre_eV": -4.19, "lower_mark_eV": -5.8, "upper_mark_eV": -1.2}}, "states_at_the_fermi_level_per_eV_per_atom": 0.73, "mean_states_per_eV_per_atom_in_ranges_from_the_fermi_level": {"−1.5 to 0 eV": 1.28, "−0.3 to 0 eV": 0.78, "0 to 0.3 eV": 0.55, "0 to 1.5 eV": 0.42}, "shares_at_the_fermi_level_percent": {"Pd 4d": 50, "Pt 5d": 27, "Bi 6p": 9, "Bi 6s": 4, "the rest": 10}, "states_at_the_fermi_level_per_eV_per_atom_of_its_element": {"Pd 4d": 0.57, "Pt 5d": 1.09, "Bi 6s": 0.16, "Bi 6p": 0.36}}, "ground_state": {"method": "r²SCAN", "program": "our DFT code", "energy_above_hull_meV_per_atom": 22, "magnetic_order": "none"}, "notes_on_the_results": {"notes": ["Within 1.5 eV of the Fermi level the density of states, per eV and atom and averaged over about 0.1 eV, is highest (1.80) at the lower end of that range. Within 1.5 eV of the Fermi level it is lowest (0.34) at the upper end of that range."]}, "run_times": {"this_property": ["Our DFT code, r²SCAN single point with density of states (11 atoms, 10×10×10 k-mesh, 18×18×18 k-mesh for the density of states): 2.4 min on 16 vCPUs (AMD EPYC)."]}}